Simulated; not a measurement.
{"step": "cyclo[C(CH2CH3)CH2CH2CHCH]* → EtCpH* + H*", "abbreviations": {"EtCpH": "1-ethylcyclopentadiene, C7H10"}, "face": "NiSi₂(111)", "about": "Part of a network of reactions for the thermal atomic layer deposition of NiSi2 on itself. The slab was cut from the crystal at rev-vdW-DF2's lattice (a = 5.437 Å), and is 10.9 Å thick, with its lowest 50% of atoms held and Si outermost. In rev-vdW-DF2 it had the lowest surface energy of 18 endings of 9 low-index faces that aren't polar, each in its smallest cell, at chemical potentials midway between those of the film's equilibria with its two neighbouring solids. In rev-vdW-DF2's tests of this slab with Cl, CO and an adatom, a finer k-mesh than the energies' moved an energy of adsorption by up to 0.02 eV (2.5%), a wider cell (where the site was the same) by 0.009 eV (1.1%), and more held layers by 0.01 eV (1.2%), where the percentages are of those energies' mean size.", "method": "Plane-wave PAW DFT in our DFT code. rev-vdW-DF2 made the structures and vibrations, from starts that learned potentials proposed, and r²SCAN+rVV10, optB88-vdW and RPBE are single points on those structures. optB88-vdW is close kin to rev-vdW-DF2, so their agreement shows little, and RPBE has no dispersion, so it binds large fragments too weakly. A star marks what is adsorbed. Each fragment is alone in its cell on a clean face, where a film that grows is crowded and rough. Energies are electronic, with no zero-point energy unless they say so. The slab is Ni36Si72, with its lowest 54 atoms held, in a cell of 1.15 nm² by 30 Å, with a dipole correction. Its k-mesh is 2×2 shifted for structures and 3×3 shifted for energies, which are extrapolated from a Gaussian smearing of 0.2 eV. Each energy had a search for lower electronic states. rev-vdW-DF2's also tested for a magnet, and the other methods have spin only where it found one. Wavenumbers are with the slab held still, so by the reduced mass the stretch of a bond to one of its atoms is too low, by up to about half where that atom is much the lighter. Reactants and products are each at their lowest found, and apart, from runs that aren't among those timed here. Atoms count as bonded within 1.22 times the sum of their covalent radii plus 0.1 Å, and hollows of different stacking aren't told apart.", "search": "The learned potential PET-MAD began 18 scans and 40 guesses with the bonds half made, and refined the lowest, which it also tried at 24 other places. Another learned potential climbed from 32 copies of the lowest tops. DFT tried 3 of the lowest paths, and a lower one may exist. Moves between sites and conformers are taken to be faster than the step. One calculator jumped between all these structures, which is the likely cause of any warning on its trajectory's energy.", "known_errors": ["Against 15 barriers of small molecules on Ru, Rh, Ir and NiAl, derived from measurements (three are those of functionals that match molecular beams, one of them RPBE), the mean absolute error was 0.41 eV (46% of the mean size) in rev-vdW-DF2, 0.50 (55%) in r²SCAN+rVV10, 0.35 (39%) in optB88-vdW and 0.16 (18%) in RPBE. On average rev-vdW-DF2 put the 7 from the gas 0.56 eV (77%) too low, the 5 splittings on the surface 0.29 eV (31%) too low and the 3 recombinations 0.28 eV (22%) too high. In rev-vdW-DF2, 29 differences between them of over 0.2 eV (0.87 on average) were 58% off, and 86% had the right sign. So rev-vdW-DF2 missed our pass mark (0.2 eV and 25%, with differences under 50% off and 85% right in sign). RPBE met it. Trends between faces are barely tested. No measured case had a halogen, a precursor or a large ligand, or was on Mo or a silicide.", "A random 162 steps were searched again on PET-MAD alone, about three times as hard and from another seed. In rev-vdW-DF2 its top was over 0.1 eV lower (about 14% of a typical barrier) in 24, and that much higher in 11. Only 10 of the lower ones were converged saddles that lead to the products, and those were at most 0.5 eV lower.", "As a test of the program alone, VASP made r²SCAN+rVV10 single points on the same structures for 1099 steps of smaller fragments without spin. Its barriers differed from our DFT code's by a mean 0.004 eV (0.6% of their mean size), and by at most 0.03."], "outcome": "The top is a saddle that was converged on DFT's forces, with a negative curvature along its mode. DFT relaxations from its two sides gave the structures before and after it. Those could stop at 0.05 eV/Å, so either may be a shelf and no true minimum.", "top_above_the_reactants_eV": {"rev-vdW-DF2": 1.17, "r²SCAN+rVV10": 1.21, "optB88-vdW": 1.2, "RPBE": 1.36, "range": "0.19 eV, 15% of their mean size (0.04 eV without RPBE)"}, "reaction_energy_eV": {"rev-vdW-DF2": 0.25, "r²SCAN+rVV10": 0.18, "optB88-vdW": 0.26, "RPBE": 0.45, "range": "0.27 eV, 95% of their mean size (0.08 eV without RPBE)", "signs": "agree"}, "rates": {"about": "By transition-state theory, at kT/h over the highest in free energy of the top and the two sides, with no tunnelling, diffusion or count of equivalent paths. Where two fragments meet, a constant is per site, and is to be multiplied by both coverages. The adsorbate's atoms vibrate harmonically on a rigid slab, with imaginary modes and those under 50 cm⁻¹ raised to that, which understates the entropy of what is loosely bound.", "°C": [200, 300, 400], "forward": {"rev-vdW-DF2_zero_point_change_to_the_top_eV": -0.17, "rev-vdW-DF2_prefactor_over_the_top_at_300_°C_per_s": "2.6e+12", "log10_rate_constant_per_s": {"rev-vdW-DF2": [1.7, 3.6, 5.0], "r²SCAN+rVV10": [1.3, 3.3, 4.7], "optB88-vdW": [1.4, 3.4, 4.8], "RPBE": [-0.3, 1.9, 3.6], "range": [2.0, 1.7, 1.4], "range_without_RPBE": [0.4, 0.3, 0.3]}}, "backward": {"rev-vdW-DF2_zero_point_change_to_the_top_eV": -0.05, "rev-vdW-DF2_prefactor_over_the_top_at_300_°C_per_s": "1.7e+13", "log10_rate_constant_per_s": {"rev-vdW-DF2": [3.8, 5.5, 6.7], "r²SCAN+rVV10": [2.8, 4.7, 6.0], "optB88-vdW": [3.7, 5.4, 6.6], "RPBE": [4.0, 5.7, 6.8], "range": [1.2, 1.0, 0.8], "range_without_RPBE": [1.0, 0.8, 0.7]}}}, "in_rev-vdW-DF2": {"apart": {"cyclo[C(CH2CH3)CH2CH2CHCH]*": "C to 1 Si", "EtCpH*": "C to 1 Si (×2)", "H*": "H to 1 Si"}, "along_the_path": {"before": {"eV_against_the_top_on_the_structures_mesh": -0.93, "parting_C13–H14_Å": 1.11, "bonded": "C to 1 Si"}, "top": {"eV_against_the_top_on_the_structures_mesh": 0.0, "parting_C13–H14_Å": 2.02, "bonded": "C to 1 Si; H to 1 Si"}, "after": {"eV_against_the_top_on_the_structures_mesh": 0.0, "parting_C13–H14_Å": 2.15, "bonded": "C to 1 Si; H to 1 Si"}}, "at_the_top": {"bonds_to_the_slab_Å": {"C8–Si(s)": [2.01], "H14–Si(s)": [1.54]}, "own_bonds_Å": {"C1–C5": 1.53, "C5–C8": 1.54, "C8–C9": 1.48, "C9–C11": 1.4, "C11–C13": 1.39, "C8–C16": 1.55, "C13–C16": 1.49}, "bader_charge_e": -0.88, "bader_charges_e": {"C1": 0.03, "C5": 0.05, "C8": -0.48, "C9": -0.06, "C11": -0.01, "C13": -0.04, "C16": 0.01}, "work_function_eV": {"clean": 4.74, "with_it": 3.97}, "largest_move_of_a_slab_atom_Å": 0.11, "wavenumbers_cm-1": "63i 50 82 92 109 156 178 194 224 300 334 372 508 555 622 653 736 756 786 791 800 877 915 933 940 999 1040 1052 1069 1097 1125 1159 1236 1274 1300 1305 1357 1373 1399 1424 1437 1446 1450 1740 2795 2909 2928 2941 2952 3003 3008 3081 3104 3122", "structure_Å": "C1 0.00 0.00 4.21; H2 0.91 -0.33 4.73; H3 -0.24 1.01 4.57; H4 -0.82 -0.67 4.51; C5 0.17 0.02 2.68; H6 0.95 0.75 2.40; H7 -0.77 0.36 2.22; C8 0.55 -1.35 2.08; C9 -0.41 -2.43 2.36; H10 -1.49 -2.33 2.21; C11 0.21 -3.54 2.95; H12 -0.30 -4.45 3.25; C13 1.57 -3.30 3.08; H14 2.29 -4.34 1.50; H15 2.28 -3.93 3.60; C16 1.90 -1.93 2.58; H17 2.33 -1.30 3.37; H18 2.70 -1.96 1.80; Si(s) 0.52 -1.16 0.08; Si(s) 2.42 -4.46 -0.03"}}, "run_times": ["a search for a fragment's poses with the learned potential PET-MAD (126 atoms): 1,226 s on 16 vCPUs (Intel Xeon).", "a search for a step's saddles with the learned potential PET-MAD (126 atoms): 1,798 s on 16 vCPUs (AMD EPYC).", "rev-vdW-DF2 search for a saddle and its ends in our DFT code, with the learned potential PET-MAD choosing the steps, 2 runs (126 atoms): 453 to 2,059 s each on 16 vCPUs (Intel Xeon).", "rev-vdW-DF2 relaxation of a slab in our DFT code (108 atoms): 33 s on 16 vCPUs (AMD EPYC).", "rev-vdW-DF2 single point on a slab in our DFT code, with a search for lower electronic states, 3 runs (108 to 126 atoms): 26 to 335 s each on 16 vCPUs (AMD EPYC).", "r²SCAN+rVV10 single point on a slab in our DFT code, with a search for lower electronic states, 2 runs (108 to 126 atoms): 154 to 223 s each on 16 vCPUs (AMD EPYC).", "optB88-vdW single point on a slab in our DFT code, with a search for lower electronic states, 2 runs (108 to 126 atoms): 47 to 64 s each on 16 vCPUs (AMD EPYC).", "RPBE single point on a slab in our DFT code, with a search for lower electronic states, 2 runs (108 to 126 atoms): 34 to 51 s each on 16 vCPUs (AMD EPYC).", "searches for saddles and their ends with a learned potential, and not DFT (126 atoms): 24 s on one shared H100.", "rev-vdW-DF2 force constants of an adsorbate by finite differences in our DFT code, 3 runs (126 atoms): 894 to 2,181 s each on 16 vCPUs (Intel Xeon)."]}